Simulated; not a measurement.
{"formula": "La2(SeO3)3", "space_group": "Pnma", "property": "point defect", "of": {"defect": "Y on La's site"}, "method": {"name": "HSE06 supercell at one k-point, with the atoms held where r²SCAN left them after a search in PBEsol, and corrected for its size", "program": "VASP 6.6.1, with our DFT code for the band gap and the permittivities, and pydefect 0.10.1 for the correction"}, "notes": ["Charges from +2 to −2 were calculated, in a supercell of 112 atoms whose images lie 11.1 Å apart. There, at one mean-value k-point, away from Γ, VASP relaxed 21 defect structures with PBEsol, and then, with r²SCAN, the best at each charge that the defect held. A relaxation stops, often at its first step in the second functional, once it is predicted to gain under 4 meV more in the first or 8 meV in the second, and that gain is counted. One that runs out of steps may have up to 50 meV left. The size correction (after Kumagai and Oba) uses a static permittivity of 11.0 to 12.3 by axis.", "An electron that might trap itself beside it wasn't sought.", "The remaining notes are on the crystal's structure and ground state.", "The gap in r²SCAN is typically 20 to 30% too narrow, by our tests."], "caution": "Some of these results are doubtful; see the notes after them.", "structure": {"cell": {"a": 8.476, "b": 14.327, "c": 7.1}, "sites": [["La", "8d", 0.1987, 0.0639, 0.1813], ["Se", "4c", 0.4572, 0.25, 0.408], ["Se", "8d", 0.0478, 0.1245, 0.68], ["O", "4c", 0.1565, 0.25, 0.0682], ["O", "8d", 0.0572, 0.6557, 0.7618], ["O", "8d", 0.0745, 0.0403, 0.8508], ["O", "8d", 0.1149, 0.575, 0.413], ["O", "8d", 0.2004, 0.0974, 0.534]], "relaxed_in": "r²SCAN", "starting_structure": "a measured one from the Crystallography Open Database"}, "values": {"stable_charges": null, "transition_levels": null}, "ground_state": {"method": "r²SCAN", "program": "our DFT code", "energy_above_hull_meV_per_atom": 0, "magnetic_order": "none"}, "notes_on_the_results": {"notes": ["VASP then ran HSE06 on five of the defect's structures and on the perfect cell, with the atoms held. Those are the states that were stable in r²SCAN or might become so, and the hybrid hasn't tested any other charge. The valence-band top is the perfect cell's highest level, moved by r²SCAN's step from its k-point to the true top, and the gap of 5.1 eV is HSE06's by our DFT code.", "Its levels in HSE06 aren't settled, since the study in r²SCAN, with self-interaction taken out, traps a hole on it, and the hybrid binds it less than that study does, and by under 0.6 eV if at all, on a structure from that study.", "Counting from the valence-band top, the study from r²SCAN's energies, in the same gap, has (+1/0) at 0.75 eV; (0/−2) at 3.71 eV. That study's energy at a charge of +1 isn't plain r²SCAN's, whose self-interaction tends to spread a carrier. The trapped hole's energy is taken from its orbital, as calculated in the same structure without that carrier. Not all of that study's levels are settled.", "These further numbers aren't settled. By HSE06's own states, at +2, +1, 0, −1 and −2, the metastable (+1/0) lies 0.13 eV above the valence-band top, (+2/0) lies 0.43 eV above the valence-band top and (0/−2) lies 1.23 eV below the conduction-band bottom.", "The remaining notes are on the crystal's structure and ground state.", "Learned potentials relaxed some other structures of this formula and put them higher, and DFT didn't calculate them, so one may still be lower."], "on_the_method": {"known_error": "This sort of defect wasn't checked systematically, but donors' levels deeper than 0.1 eV were 0.3 eV from measured ones on average, and anion vacancies' 0.5 eV."}}, "run_times": {"this_property": ["Our DFT code, r²SCAN single point (56 atoms, 12 k-points): 23 s on 4 vCPUs (AMD EPYC).", "Our DFT code, HSE06 single point with band energies (56 atoms, 8 k-points, bands at 1 k-point): 6.2 min on 32 vCPUs (AMD EPYC).", "Our DFT code, r²SCAN single point with band energies (56 atoms, 24 k-points, bands at 4 k-points): 18 s on 16 vCPUs (AMD EPYC).", "Our DFT code, r²SCAN DFPT Γ-point phonons, permittivity and Born charges with their ground state (56 atoms, 12 k-points, further k-points of its own for the field's response): 3.9 min on 16 vCPUs (AMD EPYC).", "pydefect, finite-size charge corrections, 38 runs: 2 to 9 s each on 4 vCPUs, summing to 1.9 min.", "Its runs, timed or not, include those on the perfect crystal, and the semilocal search for the defect's structures."]}}